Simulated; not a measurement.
{"formula": "Ba2Pd3CuSb4", "space_group": "P-4m2", "property": "plasma frequency and Fermi velocity", "method": {"name": "r²SCAN", "program": "The DFT code and BoltzTraP2 26.3.1", "known_error": "In our tests on 28 metals, its plasma frequencies missed the measured ones by 13% in the median and were mostly too high, most of all in the magnets Fe and FeSn, at 1.7 and 2.6 times the measured."}, "notes": ["BoltzTraP2 interpolated the bands from 1365 irreducible k-points. The sums over the Fermi surface are at 300 K, without spin–orbit coupling. The plasma frequency is Drude's, unscreened. All electrons are taken to have one mean free path λ, which isn't calculated. Correlations that make electrons heavier are left out."], "structure": {"cell": {"a": 4.744, "c": 10.832}, "sites": [["Ba", "2g", 0, 0.5, 0.2423], ["Pd", "1a", 0, 0, 0], ["Pd", "2g", 0, 0.5, 0.6235], ["Cu", "1b", 0.5, 0.5, 0], ["Sb", "1c", 0.5, 0.5, 0.5], ["Sb", "1d", 0, 0, 0.5], ["Sb", "2g", 0, 0.5, 0.8769]], "relaxed_in": "r²SCAN", "starting_structure": "a calculated one from the Alexandria database"}, "values": {"plasma_frequency_eV": 3.94, "rms_fermi_velocity_1e5_m_per_s": 5.58, "resistivity_times_mean_free_path_1e-16_ohm_m2": 18.8, "lowest_plasma_frequency_eV": 2.79, "highest_plasma_frequency_eV": 4.4, "resistivity_times_mean_free_path_along_best_axis_1e-16_ohm_m2": 15.4, "resistivity_times_mean_free_path_along_worst_axis_1e-16_ohm_m2": 33.8}, "ground_state": {"method": "r²SCAN", "program": "dft", "energy_above_hull_meV_per_atom": 6, "magnetic_order": "none"}, "notes_on_the_results": {"notes": ["The plasma frequency is 4.40 eV in the ab plane and 2.79 along c, with a root mean square of 3.94. On their own k-mesh, these sums have 0.47 states per eV and atom at the Fermi level.", "The resistivity times λ is 15.4 × 10⁻¹⁶ Ω m² in the ab plane and 33.8 along c, with a harmonic mean of 18.8."]}, "run_times": {"this_property": ["r²SCAN single point with band energies (10 atoms, 196 k-points, bands at 40 k-points): 29 s on 4 vCPUs (AMD EPYC).", "r²SCAN single point with band energies, 9 runs (10 atoms, 196 k-points): from 20 s (bands at 93 k-points) to 46 s (bands at 320 k-points) on 16 vCPUs (AMD EPYC), summing to 5.4 min.", "BoltzTraP2, band interpolation and Boltzmann transport, 5 runs (10 atoms, 6 bands): from 5 s (40 irreducible k-points) to 23 s (1,365 irreducible k-points) on 4 vCPUs (AMD EPYC), summing to 49 s.", "Together these used 91 vCPU-minutes."]}}